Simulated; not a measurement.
{"formula": "GdAl3", "space_group": "R-3m", "property": "orbital make-up of the electronic states", "method": {"name": "r²SCAN, with Löwdin's projections of the states", "program": "our DFT code", "known_error": "In our tests on 61 crystals, our DFT code and VASP agreed within 0.05 eV on a centre and 1 point on a share nine times in ten, but another choice of orbitals often changes a share by 10 to 60% of itself, and typically moves a centre by 0.1 eV, or by 0.3 for an early metal's d and 0.7 for a metal's p."}, "notes": ["Our DFT code projects the states on free atoms' orbitals, made orthogonal by Löwdin's method, and our own script averages over energy, so counts and shares are approximate.", "A shell's centre is the mean energy of the middle 80% of its filled states, over all its element's atoms, and its marks are the means around their 10% and 90% points. Its count includes its share of the bonds, so a formally empty shell has one too.", "r²SCAN puts Gd's filled 4f states about 3 eV too high, and its empty ones too low.", "Energies are from the Fermi level, and states are counted down to −12 eV, or −17 for Gd 5d and Al 3p. A shell may have gaps between its marks, so its centre is a mean and needn't be a level. Weight in a distant band can pull a mark far out, and the centre too.", "Densities of states are of both spins, and are converged to about 5%, except beside narrow peaks and in dips. Those at the Fermi level are averaged over about 0.1 eV, so beside a steep edge they take in its tail.", "The rest of the states lies in shells that aren't named, such as most elements' outer s, or in no orbital, as between the atoms. Most metals' empty p shells aren't projected on, so their neighbours' counts and shares take in part of that weight.", "The d shell of Gd is wide enough to take in part of the neighbours' states, so its weight in the filled states and at the Fermi level can be too high.", "These states are calculated without spin–orbit coupling, which would split Gd 4f.", "The remaining notes are on the crystal's structure and ground state.", "r²SCAN can choose the wrong magnetic order in a metal."], "caution": "The crystal's structure or ground state is in some doubt; see the notes after the results.", "values": {"filled_shells": {"Gd 5d": {"electrons_per_atom": 2.7, "centre_eV": -2.26, "lower_mark_eV": -5.4, "upper_mark_eV": -0.5}, "Gd 4f": {"electrons_per_atom": 7.0, "centre_eV": -4.94, "lower_mark_eV": -5.1, "upper_mark_eV": -4.9}, "Al 3p": {"electrons_per_atom": 2.0, "centre_eV": -3.1, "lower_mark_eV": -7.1, "upper_mark_eV": -0.8}}, "states_at_the_fermi_level_per_eV_per_atom": 0.33, "mean_states_per_eV_per_atom_in_ranges_from_the_fermi_level": {"−1.5 to 0 eV": 0.45, "−0.3 to 0 eV": 0.35, "0 to 0.3 eV": 0.29, "0 to 1.5 eV": 0.39}, "shares_at_the_fermi_level_percent": {"Al 3p": 49, "Gd 5d": 33, "Gd 4f": 3, "the rest": 15}, "states_at_the_fermi_level_per_eV_per_atom_of_its_element": {"Gd 5d": 0.43, "Gd 4f": 0.04, "Al 3p": 0.21}}, "structure": {"cell": {"a": 6.22, "c": 21.08}, "sites": [["Gd", "3a", 0, 0, 0], ["Gd", "6c", 0, 0, 0.2173], ["Al", "9e", 0.5, 0, 0], ["Al", "18h", 0.1451, 0.8549, 0.5566]], "relaxed_in": "r²SCAN", "starting_structure": "a calculated one from the Open Quantum Materials Database"}, "ground_state": {"method": "r²SCAN", "program": "our DFT code", "energy_above_hull_meV_per_atom": 11, "magnetic_order": "antiferromagnetic"}, "notes_on_the_results": {"notes": ["Within 1.5 eV of the Fermi level the density of states, per eV and atom and averaged over about 0.1 eV, is highest (0.74) at the upper end of that range. Within 1.5 eV of the Fermi level it is lowest (0.22) at +0.60 eV.", "The remaining notes are on the crystal's structure and ground state.", "The crystal lies 11 meV per atom above another structure of this formula, one from the Materials Project in space group P6_3/mmc."]}, "run_times": {"this_property": ["Our DFT code, r²SCAN single point with density of states (24 atoms, 144 k-points, 1,008-point k-mesh for the density of states, spin-polarised): 5.2 min on 16 vCPUs (AMD EPYC)."]}}